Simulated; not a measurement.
{"step": "Ru(chd)(CO)3* → Ru(chd)(CO)2* + CO*", "covered_by": "CH3*, 10 in the cell, or 6.2 a nm²", "abbreviations": {"chd": "1,3-cyclohexadiene, C6H8"}, "face": "RuAl(100)", "about": "Part of a network of reactions for the thermal atomic layer deposition of RuAl on itself. The slab was cut from the crystal at rev-vdW-DF2's lattice (a = 2.993 Å), and is 8.8 Å thick, with its lowest 57% of atoms held and Al outermost. In rev-vdW-DF2 it had the lowest surface energy of 8 endings of 5 low-index faces that aren't polar, each in its smallest cell, at chemical potentials midway between those of the film's equilibria with its two neighbouring solids. In rev-vdW-DF2's tests of this slab with Cl, CO and an adatom, a finer k-mesh than the energies' moved an energy of adsorption by up to 0.02 eV (0.9%), a wider cell (where the site was the same) by 0.02 eV (0.9%), and more held layers by 0.02 eV (1.2%), where the percentages are of those energies' mean size.", "method": "Plane-wave PAW DFT in our DFT code. rev-vdW-DF2 made the structures and vibrations, from starts that learned potentials proposed, and r²SCAN+rVV10, optB88-vdW and RPBE are single points on those structures. optB88-vdW is close kin to rev-vdW-DF2, so their agreement shows little. RPBE has no dispersion, so it binds large fragments too weakly, to the slab and to each other. A star marks what is adsorbed. Energies are electronic, with no zero-point energy unless they say so. PET-MAD ran with D3 dispersion. The slab is Al72Ru54, with its lowest 72 atoms held, in a cell of 1.61 nm² by 27.5 Å, with a dipole correction. Its k-mesh is 2×2 shifted for structures and 3×3 for energies, which are extrapolated from a Gaussian smearing of 0.2 eV. Each energy had a search for lower electronic states. rev-vdW-DF2's also tested for a magnet, and the other methods have spin only where it found one. In a bond or a structure the slab's atoms are marked (s) and the layer's (l), and z is from the slab's highest atom under the layer alone. Atoms count as bonded within 1.22 times the sum of their covalent radii plus 0.1 Å, and hollows of different stacking aren't told apart. Wavenumbers are with the slab held still, so by the reduced mass the stretch of a bond to one of its atoms is too low, by up to about half where that atom is much the lighter. The layer is held still too, so the stretch of a heavy atom's bond to one of its light atoms can be several times too low. The layer's copies are spectators, and whatever the equation names is added to them. Every structure has that same count, which stay whole on the slab but are arranged anew, and its energy is taken against the layer alone, as its own search arranged it, which needn't be the lowest way. What is added can squeeze the spectators into the rest of a small cell, which can cost more than on a wide face at this coverage. Only a metal atom that is added, bare or in a complex, may bond to spectators, and not if one of its ligands is their like. Any other bond to one counts as another species, and so as another step. Whether such a layer would form, or last at a process's temperature, isn't tested here. Each reactant and product is at its lowest found, in a cell of its own with the whole layer. But Ru(chd)(CO)3* was sought by landing the free molecule, so a lower form may lie behind a barrier. A path may pass through such a form, and the values still count from the given one.", "the_layer_alone_in_rev-vdW-DF2": {"copies_by_their_bonds": {"C to 1 Al": 10}}, "search": "The learned potential PET-MAD began 18 scans and 40 guesses with the bonds half made, tried tops in 144 further arrangements of the spectators, and refined the lowest. DFT tried 3 of its lowest paths, and a lower one may exist. Moves between sites, of the spectators too, are taken to be faster than the step.", "known_errors": ["Against 15 barriers of small molecules on Ru, Rh, Ir and NiAl, derived from measurements (three are those of functionals that match molecular beams, one of them RPBE), the mean absolute error was 0.41 eV (46% of the mean size) in rev-vdW-DF2, 0.50 (55%) in r²SCAN+rVV10, 0.35 (39%) in optB88-vdW and 0.16 (18%) in RPBE. On average rev-vdW-DF2 put the 7 from the gas 0.56 eV (77%) too low, the 5 splittings on the surface 0.29 eV (31%) too low and the 3 recombinations 0.28 eV (22%) too high. In rev-vdW-DF2, 29 differences between them of over 0.2 eV (0.87 on average) were 58% off, and 86% had the right sign. So rev-vdW-DF2 missed our pass mark (0.2 eV and 25%, with differences under 50% off and 85% right in sign). RPBE met it. Trends between faces are barely tested. No measured case had a halogen, a precursor or a large ligand, or was on Mo or a silicide.", "In all 26 whole reactions that were checked against tabulated enthalpies (of metal halides, carbonyls and RuO₄), all four methods put the way from the gaseous precursor to the film too far uphill, by a mean 1.6 to 1.9 eV a molecule (47% to 57% of the mean size). Their spread doesn't show this error, and how it's shared among the steps is unknown.", "That check is of clean faces. Among spectators only two values were checked, water's binding among O on Ru and CO's barrier to burning among O on Rh (with 0.44 of a layer, against the measured 0.5), and the mean absolute error was 0.18 eV (20% of the mean size) in rev-vdW-DF2, 0.33 (37%) in r²SCAN+rVV10, 0.18 (21%) in optB88-vdW and 0.27 (30%) in RPBE. These are too few for a pass.", "A lower arrangement may exist. A fragment that is no step's reactant has seldom had such a start.", "Of 161 random states and tops on covered faces, a search twice as long from another seed found one lower by over 0.1 eV for 29 (18%), by 1.12 eV at most, and only a higher one for 25. It found one for 1 of the 2 that had none.", "In 14 random cases with no spin in the narrower cells, VASP's r²SCAN+rVV10 gave the saddles' heights over their two ends within 0.008 eV of this program's on average (1.0% of their mean size), and 0.04 eV at worst."], "outcome": "The top is a saddle that was converged on DFT's forces, with a negative curvature along its mode. DFT relaxations from its two sides gave the structures before and after it. Those could stop at 0.05 eV/Å, so either may be a shelf and no true minimum.", "top_above_the_reactants_eV": {"covered": {"rev-vdW-DF2": 1.7, "r²SCAN+rVV10": 1.63, "optB88-vdW": 1.84, "RPBE": 3.85, "range": "2.22 eV, 98% of their mean size (0.21 eV without RPBE)"}, "clean": {"rev-vdW-DF2": 0.59, "r²SCAN+rVV10": 0.61, "optB88-vdW": 0.63, "RPBE": 0.87}}, "top_above_the_free_molecule_eV": {"covered": {"rev-vdW-DF2": 1.02, "r²SCAN+rVV10": 0.73, "optB88-vdW": 0.95, "RPBE": 4.37, "range": "3.64 eV, 206% of their mean size (0.29 eV without RPBE)", "signs": "agree"}, "clean": {"rev-vdW-DF2": -0.92, "r²SCAN+rVV10": -0.9, "optB88-vdW": -1.06, "RPBE": 0.92}}, "rise_of_the_top_from_the_clean_face_eV": {"rev-vdW-DF2": 1.94, "r²SCAN+rVV10": 1.63, "optB88-vdW": 2.0, "RPBE": 3.45, "range": "1.82 eV, 81% of their mean size (0.37 eV without RPBE)", "signs": "agree"}, "rates": {"about": "By transition-state theory, at kT/h over the highest in free energy of the top and the two sides, with no tunnelling, diffusion or count of equivalent paths. Where two fragments meet, a constant is per site, and is to be multiplied by both coverages. The adsorbate's atoms vibrate harmonically on a rigid slab, with imaginary modes and those under 50 cm⁻¹ raised to that, which understates the entropy of what is loosely bound. They leave out the layer's own vibrations and the entropy of its arrangements. The products apart have no energy here, so no rise to them is counted.", "°C": [200, 300, 400], "forward": {"rev-vdW-DF2_zero_point_change_to_the_top_eV": -0.06, "rev-vdW-DF2_prefactor_over_the_top_at_300_°C_per_s": "1.6e+10", "log10_rate_constant_per_s": {"rev-vdW-DF2": [-7.3, -4.3, -2.2], "r²SCAN+rVV10": [-6.5, -3.6, -1.6], "optB88-vdW": [-8.8, -5.5, -3.2], "RPBE": [-30.2, -23.2, -18.2], "range": [23.7, 19.6, 16.6], "range_without_RPBE": [2.3, 1.9, 1.6]}}, "from_the_gas": {"about": "Of an ideal gas that is trapped at every collision, and then either leaves or takes this step, on 15 sites a nm². It assumes a free way to where the path begins, which may be a ready hole in the layer, so the real chance may be orders of magnitude lower.", "collisions_per_site_and_s_at_10_Pa": [5000.0, 4500.0, 4200.0], "log10_chance_per_collision_if_the_way_in_is_free": {"rev-vdW-DF2": [-19.4, -17.4, -16.0], "r²SCAN+rVV10": [-16.2, -14.8, -13.8], "optB88-vdW": [-18.5, -16.7, -15.4], "RPBE": [-55.0, -46.8, -41.0], "range": [38.8, 32.0, 27.2], "range_without_RPBE": [3.2, 2.6, 2.2]}}}, "in_rev-vdW-DF2": {"apart": {"Ru(chd)(CO)3*": "O to 1 Al"}, "along_the_path": {"before": {"eV_against_the_top_on_the_structures_mesh": -0.71, "parting_Ru1–C18_Å": 2.03, "bonded": "Ru to 2 Al; C to 2 Al and 1 Ru; O to 1 Al (×2); C to 1 Al and 1 Ru; C to 1 Al"}, "top": {"eV_against_the_top_on_the_structures_mesh": 0.0, "parting_Ru1–C18_Å": 2.89, "bonded": "Ru to 2 Al; C to 2 Al and 1 Ru (×2); O to 1 Al (×2); C to 1 Al"}, "after": {"eV_against_the_top_on_the_structures_mesh": -0.37, "parting_Ru1–C18_Å": 3.58, "bonded": "Ru to 2 Al; C to 2 Al and 1 Ru; O to 1 Al (×2); C to 2 Al and 2 Ru; C to 1 Al"}}, "at_the_top": {"bonds_to_the_slab_Å": {"Ru1–Al(s)": [2.55, 2.78], "C16–Ru(s)": [2.1], "C16–Al(s)": [2.23, 2.33], "O17–Al(s)": [1.83], "C18–Al(s)": [1.91, 2.12], "C18–Ru(s)": [2.07], "O19–Al(s)": [1.82], "C20–Al(s)": [2.38]}, "own_bonds_Å": {"Ru1–C2": 2.18, "Ru1–C4": 2.26, "C2–C4": 1.43, "Ru1–C6": 2.43, "C4–C6": 1.4, "C6–C8": 1.51, "C8–C11": 1.54, "Ru1–C14": 2.2, "C2–C14": 1.43, "C11–C14": 1.51, "Ru1–C16": 2.04, "C16–O17": 1.32, "C18–O19": 1.31, "Ru1–C20": 1.88, "C20–O21": 1.17}, "bader_charge_e": -3.14, "bader_charges_e": {"Ru1": 0.29, "C2": -0.12, "C4": -0.1, "C6": -0.09, "C8": 0.06, "C11": 0.05, "C14": -0.08, "C16": -0.07, "O17": -1.28, "C18": -0.32, "O19": -1.26, "C20": 0.65, "O21": -1.13}, "work_function_eV": {"the_layer_alone": 5.01, "with_it": 4.75}, "wavenumbers_cm-1": "119i 51 73 97 108 111 118 145 151 186 195 221 239 267 328 352 366 402 423 440 456 492 511 520 534 555 563 594 659 775 807 827 841 865 894 929 986 1000 1009 1055 1121 1136 1148 1170 1220 1224 1260 1305 1327 1397 1410 1428 1453 1470 1862 2912 2927 2971 2985 3067 3068 3091 3145", "to_the_nearest_spectators_Å": ["H3–H(l) 1.80", "H15–H(l) 2.12", "H5–H(l) 2.19"], "structure_Å": "Ru1 0.00 0.00 1.79; C2 -0.95 1.21 3.34; H3 -1.40 2.17 3.10; C4 -1.68 -0.03 3.31; H5 -2.70 -0.07 2.92; C6 -0.98 -1.19 3.66; H7 -1.45 -2.15 3.46; C8 0.07 -1.18 4.75; H9 -0.45 -1.33 5.71; H10 0.74 -2.04 4.63; C11 0.86 0.15 4.78; H12 0.71 0.68 5.73; H13 1.94 -0.04 4.71; C14 0.43 1.07 3.66; H15 1.04 1.97 3.52; C16 0.81 1.51 0.69; O17 1.05 2.67 1.26; C18 -1.99 -1.57 0.39; O19 -1.71 -2.58 1.19; C20 1.49 -1.09 2.12; O21 2.42 -1.65 2.57; Al(s) -1.21 1.42 -0.26; Al(s) 1.21 -0.94 -0.24; Ru(s) 1.09 1.33 -1.39; Al(s) 1.10 3.60 -0.31; Ru(s) -1.05 -0.86 -1.31; Al(s) -3.47 -0.56 -0.24; Al(s) -0.82 -3.22 -0.27; H(l) -2.96 2.35 2.22; H(l) 2.82 1.42 2.50; H(l) -4.62 0.83 2.37"}}, "notes": ["In RPBE the reactant lies above the free molecule at this structure, so barriers and rates from that state mean little there."], "run_times": ["a search for a fragment's layers with the learned potential PET-MAD (214 atoms): 13,337 s on 16 vCPUs (Intel Xeon).", "anneals by molecular dynamics, and relaxations with a learned potential, and not DFT (166 atoms): 128 s on one shared H100.", "relaxations with a learned potential, and not DFT (166 atoms): 1 s on one shared H100.", "rev-vdW-DF2 relaxation of a slab in our DFT code, 4 runs (166 atoms): 156 to 810 s each on 16 vCPUs (AMD EPYC, Intel Xeon).", "rev-vdW-DF2 single point on a slab in our DFT code, with a search for lower electronic states, 4 runs (166 to 187 atoms): 52 to 573 s each on 16 vCPUs (AMD EPYC, Intel Xeon).", "a search for a fragment's poses with the learned potential PET-MAD (147 atoms): 1,534 s on 16 vCPUs (AMD EPYC).", "a search for a step's saddles with the learned potential PET-MAD, 2 runs (147 to 187 atoms): 2,668 to 5,496 s each on 16 vCPUs (AMD EPYC).", "a search for a fragment's poses among spectators with the learned potential PET-MAD (187 atoms): 2,711 s on 16 vCPUs (AMD EPYC).", "rev-vdW-DF2 search for a saddle and its ends in our DFT code, with the learned potential PET-MAD choosing the steps (187 atoms): 2,220 s on 16 vCPUs (AMD EPYC).", "r²SCAN+rVV10 single point on a slab in our DFT code, with a search for lower electronic states, 2 runs (166 to 187 atoms): 222 to 444 s each on 16 vCPUs (AMD EPYC, Intel Xeon).", "optB88-vdW single point on a slab in our DFT code, with a search for lower electronic states, 2 runs (166 to 187 atoms): 112 to 212 s each on 16 vCPUs (AMD EPYC, Intel Xeon).", "RPBE single point on a slab in our DFT code, with a search for lower electronic states, 2 runs (166 to 187 atoms): 147 to 192 s each on 16 vCPUs (Intel Xeon).", "rev-vdW-DF2 force constants of an adsorbate by finite differences in our DFT code, 4 runs (187 atoms): 946 to 2,361 s each on 16 vCPUs (AMD EPYC, Intel Xeon)."]}